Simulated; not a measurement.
{"material": "amorphous Zr₅₆Hf₃₇La₇ oxynitride with 35% N", "family": "amorphous high-κ oxides", "design": {"base": "Zr", "second": "Hf", "second_percent": 37, "third": "La", "third_percent": 7, "fourth": null, "fourth_percent": 0, "nitrogen": 35}, "nominal_atomic_percent": {"Hf": 13.85, "La": 2.62, "N": 21.9, "O": 40.68, "Zr": 20.96}, "method": "One cell of this glass, which learned potentials quenched from the melt and DFT then relaxed. One cell's values scatter about the glass's. Springs kept the hot anions from pairing. So fast a quench leaves more disorder than a real glass has, and the composition may really crystallise or unmix. VASP then calculated the cells in r²SCAN+rVV10 at one k-point, without spin. A cell counts as relaxed if no force is over 0.15 eV/Å. A learned potential proposes how the ions follow a strain or a field, and directions in which it slides are pinned. That can leave one cell's modulus a fifth too high. The moduli are Voigt's averages, an upper bound. Neighbours are counted within 1.32 times the cation's usual distance to its three nearest anions, and their means are over the cations. The mean bond length averages each kind of bond's median. The formation energy is from the elements' crystals and molecules, whose runs had their own cutoff and k-meshes, with no correction. The electrons' responses are plain r²SCAN's. The spectrum is of independent electrons on a finer mesh, with the empty bands raised by HSE06's shift. Tauc's line is fitted where α is 30,000 to 200,000 per cm, and no gap is given where it ends well below the cells' lowest transitions. The index is at 633 nm, from ε∞ in a finite field, with that spectrum's dispersion.", "check_against_measurements": {"summary": "Against measurements on dense films and bulk glasses of oxides and oxynitrides, this method's mean error, and its root-mean-square error in a change, were: density 1% low and 5% (45 cases); Young's modulus 18% low and 21% (29 cases); index 1% high and 3% (34 cases); dielectric constant κ 3% low and 37% (76 cases); Tauc gap 13% low and 23% (31 cases, and 1 with no value). Over amorphous materials of all sorts, they were 1% high and 2% for 50 bond lengths, and 1% high and 13% for 53 coordination numbers. No formation energy or thermal conductivity was compared.", "properties": {"density": {"bar": "met", "least_change_taken_as_resolved": "12%"}, "Young's modulus": {"bar": "missed, with an error in a change of 21% (23% among films), against a bar of 11% and 64% for predicting no change", "least_change_taken_as_resolved": "26%"}, "refractive index": {"bar": "missed, with an error in a change of 4.1% among films, against a bar of 3.5% and 19% for predicting no change", "least_change_taken_as_resolved": "7%"}, "dielectric constant κ": {"bar": "missed, with an error in a change of 37% (45% among films), against a bar of 15% and 90% for predicting no change", "least_change_taken_as_resolved": "57%"}, "Tauc gap": {"bar": "missed, with an error in a change of 23%, against a bar of 9% and 39% for predicting no change", "least_change_taken_as_resolved": "26%"}, "mean bond length": {"bar": "missed, with an error in a change of 2.7% among films, against a bar of 2% and 22% for predicting no change", "least_change_taken_as_resolved": "4%"}, "mean coordination number": {"bar": "missed, with an error in a change of 13% (15% among films), against a bar of 10% and 69% for predicting no change", "least_change_taken_as_resolved": "17%"}}}, "known_limit": "In the comparison with measurements, five of nine films with much La or Zr had a calculated κ of 1.6 to 1.8 times the measured one, though two of LaLuO₃ had a third too little. So a rise in κ that comes from adding either may not be real.", "atoms_in_the_cell": {"Hf": 14, "La": 2, "N": 22, "O": 40, "Zr": 21}, "density_g_per_cm3": 7.215, "youngs_modulus_gpa": 141.553, "mean_coordination": 6.081, "mean_bond_length_angstrom": 2.169, "formation_energy_ev_per_atom": -2.913, "static_dielectric_constant": 25.878, "refractive_index": 2.444, "tauc_gap_ev": 3.47, "bulk_modulus_gpa": 114.096, "shear_modulus_gpa": 54.729, "electronic_dielectric_constant": 5.614, "hse06_gap_between_levels_at_gamma_ev": 3.403, "failures": [], "structure_from_the_learned_potential": {"cubic_cell_side_angstrom": 10.939, "positions_angstrom": {"Hf": [[8.563, 4.085, 10.728], [0.751, 4.532, 9.245], [3.241, 5.196, 3.048], [8.356, 1.721, 2.262], [0.213, 9.875, 10.582], [2.826, 2.954, 7.191], [5.973, 3.022, 4.895], [2.648, 0.715, 9.254], [8.327, 9.221, 1.547], [9.335, 1.586, 8.656], [3.02, 0.706, 5.059], [0.273, 2.187, 5.345], [6.578, 6.745, 9.865], [7.133, 8.718, 6.936]], "La": [[5.776, 10.308, 3.616], [4.354, 4.073, 10.048]], "N": [[10.019, 0.337, 1.044], [6.384, 5.025, 5.675], [2.695, 4.525, 8.579], [1.299, 5.316, 2.327], [0.254, 6.208, 8.216], [9.985, 1.184, 6.707], [0.31, 0.567, 9.263], [2.315, 0.74, 7.158], [7.163, 10.923, 1.477], [7.32, 2.62, 0.657], [7.236, 10.531, 6.135], [9.673, 6.625, 2.768], [9.33, 9.835, 3.347], [7.46, 0.655, 9.099], [1.693, 7.896, 10.727], [1.87, 10.514, 0.794], [10.891, 8.878, 8.694], [10.304, 3.12, 9.734], [6.686, 5.319, 0.39], [5.534, 7.717, 5.974], [9.751, 3.294, 1.476], [9.861, 8.387, 0.342]], "O": [[4.096, 5.092, 1.243], [10.707, 4.027, 4.708], [7.838, 8.036, 8.679], [5.712, 5.837, 3.049], [3.393, 7.235, 2.901], [7.038, 2.581, 6.645], [3.053, 6.008, 5.119], [10.048, 9.513, 5.935], [1.026, 0.241, 4.712], [7.311, 3.495, 3.3], [7.939, 3.197, 8.947], [6.874, 8.246, 2.991], [0.509, 6.963, 5.163], [3.761, 0.588, 3.159], [8.347, 5.664, 9.24], [4.366, 3.741, 6.297], [7.276, 1.153, 3.994], [0.734, 3.567, 7.114], [4.228, 0.174, 10.661], [3.57, 9.533, 4.99], [4.7, 7.398, 10.533], [9.943, 1.538, 3.815], [4.792, 2.397, 0.873], [10.606, 5.723, 10.781], [0.886, 8.653, 3.12], [9.072, 5.192, 6.567], [1.313, 1.753, 2.237], [4.929, 1.2, 5.602], [2.266, 2.596, 5.15], [8.263, 7.663, 5.515], [5.494, 9.8, 7.918], [5.771, 5.439, 8.379], [2.917, 9.589, 8.949], [2.209, 2.318, 10.604], [7.069, 8.035, 0.432], [4.63, 9.143, 1.689], [3.585, 7.211, 7.794], [1.822, 8.758, 6.66], [4.214, 1.982, 8.557], [4.525, 3.545, 3.485]], "Zr": [[9.896, 8.047, 4.26], [0.006, 5.374, 6.309], [0.302, 10.79, 2.725], [0.179, 2.015, 0.425], [5.46, 7.267, 1.612], [3.12, 1.242, 1.392], [6.736, 6.695, 4.579], [4.528, 5.742, 6.634], [6.211, 0.829, 7.458], [0.46, 7.05, 1.303], [6.329, 0.96, 10.876], [9.695, 7.297, 9.452], [3.433, 9.114, 0.085], [5.967, 3.955, 1.835], [3.922, 9.023, 7.004], [7.478, 4.496, 7.475], [1.694, 7.689, 8.623], [0.445, 10.356, 7.23], [2.287, 7.891, 4.473], [8.905, 0.128, 5.123], [10.382, 4.676, 2.845]]}}, "structure_relaxed_by_dft": {"cubic_cell_side_angstrom": 10.909, "positions_angstrom": {"Hf": [[8.546, 4.089, 10.691], [0.818, 4.44, 9.201], [3.231, 5.145, 3.069], [8.339, 1.702, 2.255], [0.195, 9.86, 10.541], [2.893, 2.92, 7.136], [5.994, 3.005, 4.87], [2.629, 0.698, 9.216], [8.293, 9.134, 1.565], [9.297, 1.58, 8.622], [3.007, 0.686, 4.998], [0.262, 2.192, 5.327], [6.555, 6.767, 9.84], [7.126, 8.711, 6.93]], "La": [[5.756, 10.276, 3.613], [4.37, 4.086, 10.016]], "N": [[9.983, 0.351, 1.038], [6.389, 4.997, 5.669], [2.784, 4.553, 8.439], [1.267, 5.322, 2.411], [0.301, 6.148, 8.235], [9.956, 1.194, 6.682], [0.32, 0.578, 9.201], [2.354, 0.697, 7.129], [7.156, 10.881, 1.489], [7.313, 2.608, 0.657], [7.145, 10.507, 6.076], [9.57, 6.639, 2.776], [9.282, 9.824, 3.361], [7.452, 0.636, 9.061], [1.678, 7.875, 10.718], [1.862, 10.555, 0.717], [10.87, 8.839, 8.656], [10.253, 3.117, 9.701], [6.64, 5.325, 0.394], [5.511, 7.71, 5.972], [9.728, 3.291, 1.463], [9.832, 8.344, 0.352]], "O": [[4.035, 5.029, 1.244], [10.641, 4.023, 4.722], [7.84, 8.026, 8.672], [5.64, 5.796, 3.065], [3.391, 7.197, 2.868], [7.051, 2.555, 6.619], [3.042, 5.98, 5.113], [9.946, 9.496, 5.966], [1.007, 0.221, 4.722], [7.333, 3.53, 3.283], [7.89, 3.192, 8.941], [6.832, 8.201, 2.98], [0.501, 6.968, 5.159], [3.751, 0.582, 3.108], [8.312, 5.662, 9.243], [4.402, 3.721, 6.227], [7.232, 1.195, 3.978], [0.768, 3.528, 7.128], [4.215, 0.184, 10.626], [3.556, 9.509, 4.937], [4.657, 7.356, 10.509], [9.92, 1.532, 3.798], [4.791, 2.391, 0.829], [10.614, 5.666, 10.773], [0.876, 8.652, 3.091], [9.1, 5.185, 6.595], [1.307, 1.77, 2.243], [4.89, 1.201, 5.582], [2.259, 2.583, 5.129], [8.226, 7.624, 5.527], [5.495, 9.764, 7.929], [5.768, 5.435, 8.362], [2.909, 9.557, 8.928], [2.181, 2.418, 10.514], [7.012, 8.033, 0.435], [4.607, 9.118, 1.686], [3.592, 7.217, 7.779], [1.829, 8.722, 6.62], [4.256, 1.959, 8.514], [4.531, 3.488, 3.459]], "Zr": [[9.846, 8.036, 4.279], [0.064, 5.362, 6.301], [0.272, 10.768, 2.738], [0.177, 2.026, 0.432], [5.402, 7.225, 1.623], [3.117, 1.285, 1.373], [6.702, 6.67, 4.578], [4.503, 5.717, 6.653], [6.158, 0.846, 7.453], [0.466, 7.012, 1.301], [6.32, 0.941, 10.851], [9.689, 7.258, 9.433], [3.421, 9.094, 0.088], [5.957, 3.943, 1.832], [3.931, 9.011, 6.966], [7.48, 4.493, 7.457], [1.718, 7.654, 8.599], [0.446, 10.312, 7.195], [2.278, 7.866, 4.434], [8.838, 0.157, 5.136], [10.292, 4.681, 2.861]]}}, "run_times": ["melt and quench on the learned potential PET-MAD-S 1.6 (with VASP's single points, to correct its pressure), 6 runs (96 to 99 atoms): 3,620 to 8,509 s each on 4 vCPUs (AMD EPYC, Intel Xeon).", "r²SCAN+rVV10 relaxation in VASP, 6 runs (96 to 99 atoms): 301 to 4,783 s each on 16 vCPUs (AMD EPYC, Intel Xeon).", "r²SCAN response to a field in VASP, 4 runs (96 to 99 atoms): 1,646 to 3,943 s each on 16 vCPUs (AMD EPYC, Intel Xeon).", "r²SCAN+rVV10 force constants in VASP, 4 runs (96 to 99 atoms): 591 to 990 s each on 16 vCPUs (AMD EPYC, Intel Xeon).", "r²SCAN+rVV10 elastic constants in VASP, 6 runs (96 to 99 atoms): 1,003 to 2,867 s each on 16 vCPUs (AMD EPYC, Intel Xeon).", "HSE06 levels in VASP, 4 runs (96 to 99 atoms): 222 to 506 s each on 16 vCPUs (AMD EPYC, Intel Xeon).", "r²SCAN optical spectrum in VASP, 4 runs (96 to 99 atoms): 1,164 to 1,830 s each on 16 vCPUs (AMD EPYC, Intel Xeon)."]}